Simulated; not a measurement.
{"formula": "HfVO4F", "space_group": "C2/m", "property": "Seebeck coefficient against doping and temperature", "of": {"carriers": "electrons"}, "method": {"name": "Boltzmann equation at a constant relaxation time, on HSE06's bands with spin–orbit coupling, as our own script fitted them to its levels and r²SCAN's", "program": "The DFT code and BoltzTraP2 26.3.1", "known_error": "In our only tests with gaps over 1 eV in r²SCAN, on three oxides and TiCoSb, whose gaps reach 2.2 eV, it fell short of all 14 measured coefficients, typically by a third."}, "notes": ["BoltzTraP2 interpolated the bands from 147 k-points that symmetry leaves distinct, and misses further points near the edges by about 1 meV.", "Each mass is that of one parabolic band with as many electrons and the same conductivity or Seebeck coefficient.", "The values without an axis are for grains of all orientations side by side. In so low a symmetry the axes are the conductivity's principal ones, which are found anew at each doping and temperature.", "While one sign of carrier conducts, the coefficient depends on how the relaxation time changes with energy, and not on its length. The second set of values has scattering in proportion to the density of states, which in doped crystals missed measurements by more, nearly always falling short, and sometimes had the wrong sign.", "The highest power factor is sought among the dopings of 10¹⁷ to 10²¹ per cm³ that give the coefficient the carriers' own sign, and leave the Fermi level within 0.5 eV of the gap.", "Doping only moves the Fermi level in the static crystal's bands, which is crude at 10²¹ per cm³. Phonon drag and polarons are left out, and whether the crystal can be so doped or so heated isn't calculated.", "The remaining notes are on the crystal's structure and ground state.", "In our tests on thirteen oxides of pentavalent V, the gap in r²SCAN was from 13% narrower than the measured one to 30% wider, and more often wider."], "values": {"net_doping_per_cm3": [1e+18, 1e+19, 1e+20, 1e+21], "seebeck_coefficient_microvolt_per_K": {"300 K": [-559, -362, -176, -49], "600 K": [-650, -452, -259, -92], "900 K": [-708, -510, -314, -136]}, "seebeck_coefficient_with_scattering_by_density_of_states_microvolt_per_K": {"300 K": [-508, -312, -131, -20], "600 K": [-595, -398, -205, -38], "900 K": [-648, -450, -254, -71]}, "seebeck_coefficient_by_axis_microvolt_per_K": {"best conducting": {"300 K": [-557, -360, -174, -48], "600 K": [-648, -450, -256, -91], "900 K": [-705, -507, -311, -134]}, "second": {"300 K": [-561, -364, -178, -50], "600 K": [-652, -454, -260, -89], "900 K": [-707, -509, -313, -133]}, "third": {"300 K": [-563, -366, -179, -53], "600 K": [-656, -458, -264, -100], "900 K": [-717, -518, -323, -146]}}, "conductivity_over_relaxation_time_1e18_per_ohm_m_s": {"300 K": [0.018, 0.18, 1.7, 15], "600 K": [0.016, 0.16, 1.6, 12], "900 K": [0.012, 0.12, 1.2, 9.5]}, "conductivity_over_relaxation_time_by_axis_1e18_per_ohm_m_s": {"best conducting": {"300 K": [0.028, 0.28, 2.7, 23], "600 K": [0.025, 0.25, 2.4, 19], "900 K": [0.019, 0.19, 1.8, 14]}, "second": {"300 K": [0.016, 0.16, 1.5, 14], "600 K": [0.014, 0.14, 1.4, 11], "900 K": [0.011, 0.11, 1.1, 8.5]}, "third": {"300 K": [0.0096, 0.096, 0.96, 8.5], "600 K": [0.0089, 0.089, 0.88, 7.3], "900 K": [0.0072, 0.072, 0.7, 5.7]}}, "fermi_level_above_the_conduction_band_bottom_eV": {"300 K": [-0.1, -0.04, 0.03, 0.19], "600 K": [-0.27, -0.15, -0.02, 0.17], "900 K": [-0.46, -0.28, -0.1, 0.12]}, "conductivity_mass_in_electron_masses": {"300 K": [1.6, 1.6, 1.6, 1.9], "600 K": [1.8, 1.8, 1.8, 2.3], "900 K": [2.3, 2.3, 2.3, 3.0]}, "seebeck_mass_in_electron_masses": {"300 K": [1.7, 1.7, 1.7, 1.7], "600 K": [1.7, 1.7, 1.7, 1.6], "900 K": [1.8, 1.8, 1.8, 1.8]}, "highest_power_factor_over_relaxation_time_1e10_W_per_m_K2_s": {"300 K": 5.6, "600 K": 13, "900 K": 19}, "doping_at_that_power_factor_per_cm3": {"300 K": 2e+20, "600 K": 4e+20, "900 K": 6e+20}, "seebeck_coefficient_at_that_power_factor_microvolt_per_K": {"300 K": -134, "600 K": -158, "900 K": -174}, "gap_of_these_bands_eV": 4.29}, "structure": {"cell": {"a": 8.967, "b": 6.745, "c": 6.49, "beta": 108.62}, "sites": [["Hf", "4i", 0.2147, 0, 0.1036], ["V", "4i", 0.3473, 0, 0.7097], ["O", "4i", 0.2523, 0, 0.4434], ["O", "4i", 0.4573, 0, 0.2341], ["O", "8j", 0.2071, 0.3079, 0.1509], ["F", "4i", 0.0158, 0, 0.8301]], "relaxed_in": "r²SCAN", "starting_structure": "a calculated one from the Alexandria database"}, "ground_state": {"method": "r²SCAN", "program": "dft", "energy_above_hull_meV_per_atom": 10, "magnetic_order": "none"}, "notes_on_the_results": {"notes": ["The bands are r²SCAN's, corrected by a fit to HSE06's own levels at 40 k-points. Near the edges the fit misses a point that is left out of it by about 4 meV, on average.", "The bands have a gap of 4.29 eV, against a gap of 3.15 eV in r²SCAN with spin–orbit coupling.", "Within 0.3 eV of their bottom, the conduction bands have minima at the zone-boundary point k = (0, 0, 0.5) (one valley). Here k is in the reciprocal axes of the conventional cell. Valleys with a barrier of under 15 meV between them count as one."]}, "run_times": {"this_property": ["r²SCAN+SOC single point with band energies, 4 runs (14 atoms, 48 k-points): from 15 s (bands at 10 k-points) to 53 s (bands at 98 k-points) on 16 vCPUs (Intel Xeon), summing to 1.7 min.", "Gaussian-process model of a hybrid's correction to the bands, 3 runs: 1 s each on 4 vCPUs (Intel Xeon), summing to 3 s.", "HSE06+SOC single point with band energies, 2 runs (14 atoms, 3×3×3 k-mesh, light settings): 1.7 min (bands at 18 k-points) and 5.1 min (bands at 12 k-points) on 16 vCPUs (Intel Xeon).", "BoltzTraP2, band interpolation and Boltzmann transport (14 atoms, 10 bands, 147 irreducible k-points): 5 s on 4 vCPUs (Intel Xeon).", "BoltzTraP2, band interpolation and search for valleys (14 atoms, 10 bands, 147 irreducible k-points): 2 s on 4 vCPUs (Intel Xeon).", "Together these used 2.3 vCPU-hours."]}}